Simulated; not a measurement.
{"step": "SiI2CH3* → SiICH3* + I*", "face": "hexagonal MoSi₂(10-11)", "about": "Part of a network of reactions for the thermal atomic layer deposition of MoSi2 on itself. The slab was cut from the crystal at rev-vdW-DF2's lattice (a = 4.612, c = 6.600 Å), and is 6.8 Å thick, with its lowest 45% of atoms held and Si outermost. In rev-vdW-DF2 it had the lowest surface energy, by only 0.7%, of 24 endings of 6 low-index faces that aren't polar, each in its smallest cell, at chemical potentials midway between those of the film's equilibria with its two neighbouring solids. In rev-vdW-DF2's tests of this slab with Cl, CO and an adatom, a finer k-mesh than the energies' moved an energy of adsorption by up to 0.02 eV (1.5%), a wider cell (where the site was the same) by 0.02 eV (1.3%), and more held layers by 0.03 eV (2.0%), where the percentages are of those energies' mean size. The solid MoSi2 of a cycle's reactions is the usual form, against which this one's static energy is +0.028 eV an atom in rev-vdW-DF2. The film is taken to be this form of the crystal, though it may grow in another, or be amorphous.", "method": "Plane-wave PAW DFT in our DFT code. rev-vdW-DF2 made the structures and vibrations, from starts that learned potentials proposed, and r²SCAN+rVV10, optB88-vdW and RPBE are single points on those structures. optB88-vdW is close kin to rev-vdW-DF2, so their agreement shows little, and RPBE has no dispersion, so it binds large fragments too weakly. A star marks what is adsorbed. Each fragment is alone in its cell on a clean face, where a film that grows is crowded and rough. Energies are electronic, with no zero-point energy unless they say so. The slab is Mo18Si42, with its lowest 27 atoms held, in a cell of 1.07 nm² by 25 Å, with a dipole correction. Its k-mesh is 2×2 shifted for structures and 3×3 for energies, which are extrapolated from a Gaussian smearing of 0.2 eV. Each energy had a search for lower electronic states. rev-vdW-DF2's also tested for a magnet, and the other methods have spin only where it found one. Wavenumbers are with the slab held still, so by the reduced mass the stretch of a bond to one of its atoms is too low, by up to about half where that atom is much the lighter. Reactants and products are each at their lowest found, and apart, from runs that aren't among those timed here. Atoms count as bonded within 1.22 times the sum of their covalent radii plus 0.1 Å, and hollows of different stacking aren't told apart.", "search": "The learned potential PET-MAD began 18 scans and 40 guesses with the bonds half made, and refined the lowest, which it also tried at 24 other places. Another learned potential climbed from 32 copies of the lowest tops. DFT tried 3 of the lowest paths, and a lower one may exist. Moves between sites and conformers are taken to be faster than the step. One calculator jumped between all these structures, which is the likely cause of any warning on its trajectory's energy.", "known_errors": ["Against 15 barriers of small molecules on Ru, Rh, Ir and NiAl, derived from measurements (three are those of functionals that match molecular beams, one of them RPBE), the mean absolute error was 0.41 eV (46% of the mean size) in rev-vdW-DF2, 0.50 (55%) in r²SCAN+rVV10, 0.35 (39%) in optB88-vdW and 0.16 (18%) in RPBE. On average rev-vdW-DF2 put the 7 from the gas 0.56 eV (77%) too low, the 5 splittings on the surface 0.29 eV (31%) too low and the 3 recombinations 0.28 eV (22%) too high. In rev-vdW-DF2, 29 differences between them of over 0.2 eV (0.87 on average) were 58% off, and 86% had the right sign. So rev-vdW-DF2 missed our pass mark (0.2 eV and 25%, with differences under 50% off and 85% right in sign). RPBE met it. Trends between faces are barely tested. No measured case had a halogen, a precursor or a large ligand, or was on Mo or a silicide.", "A random 162 steps were searched again on PET-MAD alone, about three times as hard and from another seed. In rev-vdW-DF2 its top was over 0.1 eV lower (about 14% of a typical barrier) in 24, and that much higher in 11. Only 10 of the lower ones were converged saddles that lead to the products, and those were at most 0.5 eV lower.", "As a test of the program alone, VASP made r²SCAN+rVV10 single points on the same structures for 1099 steps of smaller fragments without spin. Its barriers differed from our DFT code's by a mean 0.004 eV (0.6% of their mean size), and by at most 0.03."], "outcome": "The top is a saddle that was converged on DFT's forces, with a negative curvature along its mode. DFT relaxations from its two sides gave the structures before and after it. Those could stop at 0.05 eV/Å, so either may be a shelf and no true minimum.", "top_above_the_reactants_eV": {"rev-vdW-DF2": 0.15, "r²SCAN+rVV10": 0.17, "optB88-vdW": 0.16, "RPBE": 0.13, "range": "0.04 eV, 26% of their mean size (0.02 eV without RPBE)"}, "reaction_energy_eV": {"rev-vdW-DF2": -0.86, "r²SCAN+rVV10": -0.91, "optB88-vdW": -0.8, "RPBE": -0.74, "range": "0.17 eV, 21% of their mean size (0.11 eV without RPBE)", "signs": "agree"}, "rates": {"about": "By transition-state theory, at kT/h over the highest in free energy of the top and the two sides, with no tunnelling, diffusion or count of equivalent paths. Where two fragments meet, a constant is per site, and is to be multiplied by both coverages. The adsorbate's atoms vibrate harmonically on a rigid slab, with imaginary modes and those under 50 cm⁻¹ raised to that, which understates the entropy of what is loosely bound.", "°C": [200, 300, 400], "forward": {"rev-vdW-DF2_zero_point_change_to_the_top_eV": -0.02, "rev-vdW-DF2_prefactor_over_the_top_at_300_°C_per_s": "5.7e+12", "log10_rate_constant_per_s": {"rev-vdW-DF2": [11.3, 11.6, 11.8], "r²SCAN+rVV10": [11.1, 11.4, 11.6], "optB88-vdW": [11.2, 11.5, 11.7], "RPBE": [11.5, 11.7, 11.9], "range": [0.4, 0.3, 0.3], "range_without_RPBE": [0.2, 0.2, 0.2]}}, "backward": {"rev-vdW-DF2_zero_point_change_to_the_top_eV": -0.01, "rev-vdW-DF2_prefactor_over_the_top_at_300_°C_per_s": "6.5e+12", "log10_rate_constant_per_s": {"rev-vdW-DF2": [2.3, 4.1, 5.4], "r²SCAN+rVV10": [1.5, 3.5, 4.9], "optB88-vdW": [2.8, 4.5, 5.8], "RPBE": [3.6, 5.2, 6.4], "range": [2.1, 1.7, 1.5], "range_without_RPBE": [1.3, 1.0, 0.9]}}}, "in_rev-vdW-DF2": {"apart": {"SiI2CH3*": "Si to 1 Si; I to 1 Mo and 1 Si", "SiICH3*": "Si to 1 Mo and 1 Si; I to 1 Si", "I*": "I to 1 Mo and 1 Si"}, "along_the_path": {"before": {"eV_against_the_top_on_the_structures_mesh": -0.13, "parting_Si5–I7_Å": 2.66, "bonded": "Si to 1 Si; I to 1 Mo and 1 Si"}, "top": {"eV_against_the_top_on_the_structures_mesh": 0.0, "parting_Si5–I7_Å": 3.06, "bonded": "Si to 1 Si; I to 1 Mo and 1 Si"}, "after": {"eV_against_the_top_on_the_structures_mesh": -0.5, "parting_Si5–I7_Å": 4.12, "bonded": "Si to 2 Si; I to 1 Mo and 1 Si"}}, "at_the_top": {"bonds_to_the_slab_Å": {"Si5–Si(s)": [2.32], "I7–Si(s)": [2.73], "I7–Mo(s)": [2.97]}, "own_bonds_Å": {"C1–H2": 1.1, "C1–H3": 1.1, "C1–H4": 1.1, "C1–Si5": 1.88, "Si5–I6": 2.48, "Si5–I7": 3.06}, "bader_charge_e": -0.31, "bader_charges_e": {"C1": -0.74, "H2": 0.04, "H3": 0.04, "H4": 0.04, "Si5": 1.1, "I6": -0.45, "I7": -0.34}, "work_function_eV": {"clean": 5.07, "with_it": 4.46}, "d_band_centre_of_the_bonded_atoms_when_clean_eV": -0.1, "largest_move_of_a_slab_atom_Å": 0.96, "wavenumbers_cm-1": "120i 30 37 65 69 76 95 114 125 158 199 385 670 717 775 1211 1385 1389 2937 3021 3030", "structure_Å": "C1 0.00 0.00 2.83; H2 -0.05 0.72 3.66; H3 0.20 -1.00 3.25; H4 -0.96 -0.02 2.29; Si5 1.39 0.45 1.65; I6 3.46 0.54 3.01; I7 1.06 3.49 1.54; Si(s) 0.97 0.35 -0.63; Mo(s) 1.76 4.48 -1.17; Si(s) -1.25 2.87 0.22"}}, "doubts": ["Some of these results are doubtful; see the notes after them."], "notes_on_the_results": {"doubts": ["SiI2CH3* moves an atom of the slab by 1.09 Å, so it doesn't simply lie on the face as that was cut.", "I* moves an atom of the slab by 0.85 Å, so it doesn't simply lie on the face as that was cut.", "The top moves an atom of the slab by 0.96 Å, so it doesn't simply lie on the face as that was cut."]}, "run_times": ["a search for a fragment's poses with the learned potential PET-MAD (67 atoms): 299 s on 16 vCPUs (AMD EPYC).", "a search for a step's saddles with the learned potential PET-MAD (67 atoms): 972 s on 16 vCPUs (AMD EPYC).", "rev-vdW-DF2 search for a saddle and its ends in our DFT code, with the learned potential PET-MAD choosing the steps, 2 runs (67 atoms): 254 to 355 s each on 16 vCPUs (AMD EPYC).", "rev-vdW-DF2 relaxation of a slab in our DFT code (60 atoms): 35 s on 16 vCPUs (Intel Xeon).", "rev-vdW-DF2 single point on a slab in our DFT code, with a search for lower electronic states, 3 runs (60 to 67 atoms): 21 to 518 s each on 16 vCPUs (AMD EPYC, Intel Xeon).", "r²SCAN+rVV10 single point on a slab in our DFT code, with a search for lower electronic states, 2 runs (60 to 67 atoms): 94 to 193 s each on 16 vCPUs (Intel Xeon).", "optB88-vdW single point on a slab in our DFT code, with a search for lower electronic states, 2 runs (60 to 67 atoms): 24 to 38 s each on 16 vCPUs (AMD EPYC, Intel Xeon).", "RPBE single point on a slab in our DFT code, with a search for lower electronic states, 2 runs (60 to 67 atoms): 19 to 33 s each on 16 vCPUs (AMD EPYC, Intel Xeon).", "searches for saddles and their ends with a learned potential, and not DFT (67 atoms): 14 s on one shared H100.", "rev-vdW-DF2 force constants of an adsorbate by finite differences in our DFT code, 2 runs (67 atoms): 366 to 609 s each on 16 vCPUs (Intel Xeon)."]}